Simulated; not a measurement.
{"formula": "Nb3VO8", "space_group": "Cm", "property": "Bader charges", "method": {"name": "r²SCAN+U (U = 1 eV on V), with Bader's analysis of the density", "program": "our DFT code", "known_error": "In our tests on over 100 crystals, our DFT code's and VASP's mean charges of an element differed by 0.01 e in the median, and by about 0.3 e at most, in perchlorates, where our DFT code's match a calculation with all the electrons."}, "notes": ["Sites are numbered by element in the order of the structure's list, and are given only where an element's atoms differ by 0.05 e or more.", "A Bader charge is not an oxidation state: in a salt it's usually smaller, and in an alloy it also counts how the atoms share the space.", "Our own script averages the atoms' charges, and gives any maximum of the density on a bond between two like atoms of a non-metal or metalloid to those atoms.", "Electrons between the atoms, as in an electride, count as an atom's unless the density has a maximum there.", "The remaining notes are on the crystal's structure and ground state.", "r²SCAN+U can choose the wrong magnetic order, or give one to a crystal that really has none."], "caution": "The crystal's structure or ground state is in some doubt; see the notes after the results.", "values": {"mean_charges_e": {"Nb": 2.69, "V": 1.72, "O": -1.22}, "charges_of_unlike_sites_e": {"Nb1": 2.76, "Nb2": 2.65, "Nb3": 2.66, "O1": -1.14, "O2": -1.32, "O3": -1.26, "O4": -1.24, "O5": -1.3, "O6": -1.1, "O7": -1.21, "O8": -1.23}, "mean_basin_volumes_Å3": {"Nb": 9.9, "V": 9.5, "O": 14.6}}, "structure": {"cell": {"a": 12.444, "b": 3.979, "c": 6.74, "beta": 106.75}, "sites": [["Nb", "2a", 0, 0, 0], ["Nb", "2a", 0.1028, 0, 0.5874], ["Nb", "2a", 0.791, 0, 0.5633], ["V", "2a", 0.6941, 0, 0.9842], ["O", "2a", 0.0404, 0, 0.2999], ["O", "2a", 0.1501, 0, 0.9208], ["O", "2a", 0.2735, 0, 0.607], ["O", "2a", 0.5262, 0, 0.9958], ["O", "2a", 0.6324, 0, 0.6347], ["O", "2a", 0.7554, 0, 0.2881], ["O", "2a", 0.8448, 0, 0.9182], ["O", "2a", 0.9555, 0, 0.6456]], "relaxed_in": "r²SCAN+U (U = 1 eV on V)", "starting_structure": "a calculated one from the Alexandria database"}, "ground_state": {"method": "r²SCAN+U", "program": "our DFT code", "energy_above_hull_meV_per_atom": 54, "magnetic_order": "ferromagnetic"}, "notes_on_the_results": {"notes": ["The basins leave out 2% of the cell, where the density is under 0.001 electrons per bohr³.", "The remaining notes are on the crystal's structure and ground state.", "The crystal comes out as a metal with its U, which suits insulators: a U favours moments, and an order of charges or orbitals that would open a gap can be missed."]}, "run_times": {"this_property": ["Our DFT code, r²SCAN+U single point with Bader charges (24 atoms, 280 k-points, spin-polarised): 2.1 min on 16 vCPUs (AMD EPYC)."]}}